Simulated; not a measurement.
{"formula": "Eu3Sc2O7", "space_group": "Cmc2_1", "property": "magnetic ground state among collinear orders", "method": {"name": "r²SCAN", "program": "dft", "known_error": "On compounds whose moments are Eu's in our tests, it told rightly whether a magnet has a net moment or is an antiferromagnet in 40 of 65, gave a net moment to 25 of the 51 antiferromagnets, and gave moments to all 6 that have no magnetic order. Its competing phases and elements may have used any of our builds. Put on one zero, their energies agreed within 0.13 meV per atom in nine of ten, but about one magnetic run in fifty ended in another state."}, "notes": ["The moments are spins alone, and a site's is that within a sphere whose radius is about 0.4 of its atom's shortest bond.", "A label such as Eu1 counts that element's sites, in the structure's order.", "The polarisation is averaged over about 0.1 eV.", "r²SCAN can make the volume of a compound of divalent Eu 5% too small. It also binds trivalent Eu too weakly, by about 0.6 eV for each Eu atom beyond its usual error, in our test against measurement.", "r²SCAN can choose the wrong magnetic order in a metal."], "caution": "Some of these results are doubtful; see the notes after them.", "values": {"magnetic_order": "ferrimagnetic", "kind_of_order_is_decided_in_this_method": false, "net_moment_μB_per_formula_unit": 6.27, "magnetisation_T": 0.45, "site_moments_μB": {"Eu1": -6.23, "Eu2": 6.16, "O4": -0.06}, "spin_polarisation_at_fermi_level_percent": 16, "list_of_orders": [{"order": "the ground state's order (spins opposed in none of the Eu2–Eu2 pairs at 3.76 Å, all of the Eu1–Eu2 pairs at 3.80 Å, all at 5.14 Å and all at 5.31 Å)", "energy_meV_per_magnetic_atom": -0.8}, {"order": "parallel spins", "energy_meV_per_magnetic_atom": 0}, {"order": "spins opposed in none of the Eu2–Eu2 pairs at 3.76 Å, half of the Eu1–Eu2 pairs at 3.80 Å, half at 5.14 Å and half at 5.31 Å", "energy_meV_per_magnetic_atom": 0.6}]}, "structure": {"cell": {"a": 19.99, "b": 5.652, "c": 5.785}, "sites": [["Eu", "4a", 0, 0.2371, 0], ["Eu", "8b", 0.1878, 0.2398, 0.103], ["Sc", "8b", 0.0985, 0.2566, 0.5523], ["O", "4a", 0, 0.3564, 0.5903], ["O", "8b", 0.0808, 0.0509, 0.2479], ["O", "8b", 0.1215, 0.4513, 0.8477], ["O", "8b", 0.204, 0.1562, 0.51]], "relaxed_in": "r²SCAN", "starting_structure": "a guess, made by putting other elements into another crystal's structure, and relaxing or resizing it with learned potentials"}, "ground_state": {"method": "r²SCAN", "program": "dft", "energy_above_hull_meV_per_atom": 0}, "notes_on_the_results": {"notes": ["By their coarse meshes of k-points, the list's energies can be several meV off.", "Its Eu has a moment of about 6 μB, which marks it as trivalent, or nearly so. The real trivalent ion has no moment in its ground state, since its orbital moment, which is left out here, cancels its spin. r²SCAN also puts its one empty majority-spin 4f level at or just above the Fermi level, which closes any real gap or makes it far too narrow.", "The magnetic order is undecided, since the lowest states are too close to rank with confidence. One of them has a net moment of 12.6 μB per formula unit, and the values are for another. Spins are parallel out to 3.76 Å, and opposed in all of the Eu1–Eu2 pairs at 3.80 Å and in none of the Eu2–Eu2 pairs at 3.82 Å. The pairs that O bridges at over 140° are Eu–O–Eu at 5.16 Å (159°) and 5.30 Å (152°), all opposed.", "This is the lowest state found from 20 collinear starts. The list's distances and energies, per Eu, are from rougher runs with fewer k-points, on the structure relaxed from parallel spins. With the two compared states relaxed and with the full k-points, this state lies 2.1 meV per Eu below parallel spins. The list leaves out further states, from +2.4 up.", "The ground state's Fermi level lies less than 0.1 eV above a gap of about 0.4 eV, with 2 electrons between them for every 24 atoms. The minority spin has a gap of 0.54 eV, with the Fermi level within 0.05 eV of its upper edge. r²SCAN puts europium's filled 4f states too high, which often closes a gap, and then makes its magnetic order and spin polarisation unreliable. In that functional the crystal's electrons nearly fill whole bands, so the real one may well be a semiconductor."]}}